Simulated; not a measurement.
{"material": "amorphous Hf₀.₇Al₀.₃O₁.₈₅ on monolayer WSe₂", "family": "amorphous insulators on monolayer channels", "design": {"channel": "WSe2", "host": "Hf", "guest": "Al", "share": 0.3, "nitrogen": 0}, "what": "one periodic stack of amorphous Hf₀.₇Al₀.₃O₁.₈₅ and monolayer WSe₂, with two interfaces", "formula": "Al14Hf32W12H8O89Se24", "method": "A stack is periodic, with one perfect trigonal prismatic sheet of 12 formula units between the two faces of a film of the insulator. The film was melted and quenched alone by the learned potential PET-MAD, with every mass set to 25 u, and four hydrogens on each face, which extra anions balance (two H₂O in an oxide). Restraints kept it within 21 Å, the anions apart, and each hydrogen on an anion near its face. That potential, with D3's dispersion, laid the sheet on the film and set the stack's height. Then r²SCAN+rVV10 relaxed its atoms for up to about eight steps at Γ, and r²SCAN at one other k-point lined up the sheet and the film's middle by the potentials at their atoms. The insulator's edges are medians over 6 cells of the glass alone, which PET-MAD quenched and r²SCAN relaxed. They are from PBE0 with 1/ε∞ of exact exchange, in one snapshot of PET-MAD's zero-point and 300 K vibrations. The sheet is cut from the 2H crystal, as r²SCAN+rVV10 relaxes that. Its edges are the free sheet's in HSE06, each moved as spin–orbit coupling moves r²SCAN's. The code is our DFT code, but for the crystal, the spin–orbit shifts and the glass's ε∞, which are VASP's.", "check_against_measurements": {"summary": "This method failed its check, against 20 barriers for holes by photoemission on MoS₂ and WS₂ of one or more layers. A change of insulator was 1.31 eV off (root mean square), where 0.5 was allowed and predicting no change gives 1.28. The values were 1.0 eV off, and the worst, one each of TiO₂ and ZnO, 2.5 eV. Three changes of channel on silica were 0.95 eV off, against 0.57. Six conduction edges by internal photoemission were from 0.4 eV too low to 1.4 eV too high. These figures are from before hydrogen was tethered to the anions in the melt. The channel's gap, which the barrier for electrons subtracts, is unchecked, as are the density, the permittivity and the bonds.", "properties": {}}, "caveats": ["The barriers rest on the dipoles of the film's faces, which the potential and the assumed amount of hydrogen set, and the standard errors leave that out. The potential feels no long-range field, and nothing keeps a film unpolarised. So a stack's barriers are for the film's middle, between faces whose own can differ by 2 eV. An insulator that is grown on a sheet may meet it quite differently, and its screening of the sheet's gap isn't included.", "A stack has a gap if r²SCAN gives it over 0.3 eV at its one k-point. The others are averaged in, and the mean is unsound if they are the majority.", "By our own rule, a cell is partly crystallised if its cations' strongest Bragg peak is over half a perfect crystal's. Glassy ones have 0.15 to 0.4 of it, and some lie between.", "The hybrid's gaps of these glasses can miss those of real films by about 2 eV either way. Silica's is 9.9 eV against a measured 8.9 (Afanas'ev and Stesmans, 2000).", "The quick quench leaves defects in some films, such as molecules of water, or silicon with under four anions."], "this_stack": {"electron_barrier_ev": 1.426, "hole_barrier_ev": 3.186, "r2scan_gap_at_one_k_point_ev": 2.285}, "mean_of_all_stacks": {"electron_barrier_ev": 1.638, "hole_barrier_ev": 2.976, "percent_with_a_gap": 100.0}, "partly_crystallised": false, "strongest_bragg_peak_of_the_cations": 0.37, "closest_pair_across_without_hydrogen": {"atoms": "Se–O", "angstrom": 2.97}, "hydrogens_on_no_anion": 0, "oxygens_with_two_or_more_hydrogens": 1, "quench_ps": 13.8, "structure_from_learned_potential": {"lattice_angstrom": [[11.424, 0.0, 0.0], [-5.712, 9.894, 0.0], [0.0, 0.0, 24.63]], "sites_fractional": [["W", 0.1543, 0.633, 0.0614], ["Se", 0.8214, 0.2997, 0.9942], ["Se", 0.8209, 0.2997, 0.129], ["W", 0.3224, 0.966, 0.0619], ["Se", 0.9871, 0.6323, 0.9941], ["Se", 0.9876, 0.6333, 0.1292], ["W", 0.1553, 0.134, 0.0623], ["Se", 0.8221, 0.8005, 0.9935], ["Se", 0.8207, 0.7995, 0.1287], ["W", 0.32, 0.4663, 0.0607], ["Se", 0.9881, 0.1332, 0.9949], ["Se", 0.9874, 0.1325, 0.1292], ["W", 0.486, 0.7991, 0.0607], ["Se", 0.1532, 0.4664, 0.9935], ["Se", 0.1549, 0.4668, 0.1289], ["W", 0.4884, 0.3005, 0.0614], ["Se", 0.1558, 0.9668, 0.9959], ["Se", 0.1538, 0.9649, 0.1286], ["W", 0.6545, 0.6337, 0.0609], ["Se", 0.3205, 0.2988, 0.9939], ["Se", 0.3223, 0.3015, 0.1288], ["W", 0.8205, 0.9658, 0.0614], ["Se", 0.4873, 0.633, 0.9932], ["Se", 0.4862, 0.6323, 0.1279], ["W", 0.6542, 0.1328, 0.0615], ["Se", 0.3199, 0.7997, 0.9934], ["Se", 0.3209, 0.7991, 0.1292], ["W", 0.8212, 0.4666, 0.0616], ["Se", 0.4881, 0.1331, 0.9942], ["Se", 0.4881, 0.1338, 0.1292], ["W", 0.9868, 0.7985, 0.0614], ["Se", 0.6552, 0.4667, 0.9937], ["Se", 0.6549, 0.468, 0.1285], ["W", 0.988, 0.3003, 0.0617], ["Se", 0.6545, 0.9665, 0.9936], ["Se", 0.6523, 0.9642, 0.1282], ["O", 0.5057, 0.1032, 0.7582], ["O", 0.7958, 0.1075, 0.2396], ["Hf", 0.9393, 0.7279, 0.5206], ["Al", 0.3059, 0.5955, 0.7052], ["O", 0.3158, 0.3718, 0.5917], ["O", 0.3907, 0.5253, 0.7386], ["O", 0.2413, 0.4964, 0.3689], ["O", 0.4377, 0.3167, 0.5102], ["O", 0.5188, 0.37, 0.7842], ["Al", 0.6903, 0.4056, 0.2877], ["O", 0.0792, 0.8044, 0.8902], ["O", 0.0828, 0.6071, 0.3228], ["O", 0.3318, 0.419, 0.2639], ["O", 0.5079, 0.594, 0.5189], ["Hf", 0.3556, 0.236, 0.2798], ["O", 0.1691, 0.4185, 0.6787], ["O", 0.3692, 0.8666, 0.5945], ["Al", 0.0196, 0.5481, 0.5711], ["O", 0.8666, 0.4869, 0.7326], ["O", 0.2592, 0.1416, 0.7948], ["O", 0.7611, 0.301, 0.2775], ["O", 0.1792, 0.3166, 0.8031], ["O", 0.3422, 0.0201, 0.674], ["O", 0.987, 0.157, 0.3248], ["O", 0.8044, 0.671, 0.6699], ["Al", 0.7035, 0.7525, 0.2994], ["O", 0.3701, 0.9704, 0.4748], ["O", 0.0655, 0.1449, 0.4291], ["O", 0.9121, 0.536, 0.5153], ["Hf", 0.0192, 0.0323, 0.5011], ["O", 0.654, 0.1997, 0.4309], ["Hf", 0.6763, 0.5699, 0.394], ["Al", 0.1641, 0.6874, 0.7885], ["O", 0.887, 0.3532, 0.366], ["O", 0.8533, 0.5538, 0.2881], ["O", 0.7822, 0.7429, 0.5624], ["O", 0.8611, 0.8972, 0.4494], ["O", 0.549, 0.3971, 0.2529], ["O", 0.666, 0.3924, 0.4729], ["O", 0.244, 0.4102, 0.4728], ["O", 0.0631, 0.8654, 0.4707], ["Hf", 0.3476, 0.3453, 0.7583], ["O", 0.0785, 0.8857, 0.6658], ["Hf", 0.2223, 0.9607, 0.4229], ["O", 0.1298, 0.487, 0.5513], ["Hf", 0.3352, 0.545, 0.5633], ["Al", 0.5521, 0.1924, 0.3667], ["Hf", 0.8004, 0.1638, 0.8033], ["O", 0.6325, 0.9887, 0.8129], ["O", 0.2632, 0.2543, 0.3477], ["O", 0.05, 0.8301, 0.2634], ["Hf", 0.8837, 0.8482, 0.6349], ["O", 0.6078, 0.3003, 0.6935], ["Hf", 0.4442, 0.9036, 0.7894], ["O", 0.797, 0.0747, 0.4014], ["Hf", 0.9309, 0.992, 0.3761], ["Hf", 0.22, 0.9199, 0.6064], ["Al", 0.5121, 0.5318, 0.2612], ["Hf", 0.7647, 0.4853, 0.6642], ["O", 0.665, 0.4459, 0.5934], ["O", 0.6025, 0.0643, 0.344], ["O", 0.7973, 0.2234, 0.7218], ["Hf", 0.0416, 0.1138, 0.812], ["Hf", 0.6137, 0.4926, 0.527], ["O", 0.8336, 0.0199, 0.5249], ["Hf", 0.1631, 0.3543, 0.312], ["Hf", 0.1254, 0.2454, 0.6387], ["O", 0.2364, 0.2063, 0.6957], ["O", 0.0379, 0.9406, 0.785], ["O", 0.386, 0.9987, 0.8597], ["Hf", 0.8164, 0.0819, 0.6801], ["Hf", 0.1901, 0.9589, 0.8456], ["O", 0.1994, 0.1056, 0.2396], ["O", 0.9311, 0.4835, 0.6322], ["O", 0.4672, 0.4569, 0.4189], ["Hf", 0.8526, 0.4284, 0.4374], ["O", 0.4074, 0.165, 0.4124], ["Al", 0.8957, 0.4586, 0.8004], ["O", 0.9202, 0.3069, 0.4816], ["O", 0.8291, 0.7611, 0.3451], ["O", 0.9476, 0.251, 0.6407], ["O", 0.9157, 0.1415, 0.8573], ["O", 0.6101, 0.0428, 0.6579], ["Hf", 0.6906, 0.8012, 0.5003], ["O", 0.7231, 0.9063, 0.3247], ["Al", 0.0962, 0.4272, 0.4816], ["O", 0.7351, 0.3132, 0.8163], ["Hf", 0.5887, 0.8998, 0.3804], ["O", 0.0835, 0.9488, 0.3648], ["O", 0.3276, 0.1007, 0.5739], ["Hf", 0.7598, 0.1179, 0.4808], ["O", 0.0219, 0.372, 0.2742], ["Al", 0.5208, 0.1192, 0.686], ["O", 0.9845, 0.3698, 0.7861], ["O", 0.6327, 0.6908, 0.2361], ["Hf", 0.987, 0.4047, 0.7016], ["O", 0.5735, 0.8294, 0.5617], ["O", 0.1151, 0.0723, 0.8843], ["Hf", 0.0018, 0.7368, 0.3356], ["Hf", 0.1925, 0.0098, 0.7263], ["O", 0.0854, 0.5391, 0.4358], ["O", 0.897, 0.0841, 0.7545], ["Hf", 0.8137, 0.1766, 0.3244], ["O", 0.2293, 0.1183, 0.4827], ["Hf", 0.5242, 0.8425, 0.6427], ["O", 0.6383, 0.381, 0.3582], ["O", 0.5998, 0.9181, 0.463], ["O", 0.7435, 0.645, 0.4743], ["O", 0.3737, 0.6372, 0.6336], ["O", 0.3488, 0.6798, 0.4955], ["Al", 0.2896, 0.2228, 0.551], ["Al", 0.9378, 0.4551, 0.3006], ["Al", 0.6006, 0.2824, 0.7694], ["O", 0.1128, 0.1775, 0.5592], ["O", 0.6028, 0.7235, 0.4204], ["O", 0.0892, 0.7259, 0.5714], ["Hf", 0.4458, 0.8767, 0.5206], ["O", 0.0253, 0.9106, 0.5672], ["O", 0.4314, 0.7957, 0.7169], ["O", 0.8736, 0.5926, 0.3997], ["O", 0.4457, 0.15, 0.3092], ["Hf", 0.4002, 0.5934, 0.4306], ["Al", 0.1931, 0.6398, 0.3791], ["O", 0.7161, 0.8769, 0.6572], ["O", 0.3901, 0.7444, 0.3843], ["O", 0.315, 0.7321, 0.8215], ["O", 0.1831, 0.7941, 0.386], ["Hf", 0.5089, 0.1837, 0.4874], ["O", 0.5765, 0.5931, 0.3284], ["O", 0.9757, 0.0492, 0.6567], ["O", 0.1564, 0.6014, 0.7271], ["O", 0.0144, 0.6102, 0.8265], ["O", 0.6032, 0.1008, 0.5292], ["Hf", 0.2903, 0.2747, 0.4288], ["O", 0.2238, 0.8726, 0.7744], ["H", 0.0229, 0.7734, 0.2316], ["H", 0.7927, 0.1788, 0.2188], ["H", 0.8681, 0.0976, 0.2238], ["H", 0.1448, 0.008, 0.2466], ["H", 0.1292, 0.3671, 0.8008], ["H", 0.0362, 0.7138, 0.8719], ["H", 0.4586, 0.0846, 0.8717], ["H", 0.05, 0.0343, 0.9132]]}, "structure_after_r2scan": {"lattice_angstrom": [[11.424, 0.0, 0.0], [-5.712, 9.894, 0.0], [0.0, 0.0, 24.63]], "sites_fractional": [["W", 0.1702, 0.6036, 0.0615], ["Se", 0.8369, 0.2703, 0.9939], ["Se", 0.837, 0.2723, 0.1289], ["W", 0.3376, 0.9367, 0.0624], ["Se", 0.004, 0.6049, 0.9935], ["Se", 0.0039, 0.604, 0.1295], ["W", 0.1712, 0.1042, 0.0635], ["Se", 0.8374, 0.7711, 0.9938], ["Se", 0.8363, 0.7687, 0.1303], ["W", 0.3358, 0.4361, 0.0611], ["Se", 0.0018, 0.1026, 0.9967], ["Se", 0.0021, 0.1037, 0.1306], ["W", 0.5023, 0.7692, 0.0616], ["Se", 0.1691, 0.4365, 0.9934], ["Se", 0.171, 0.4377, 0.1297], ["W", 0.5046, 0.2713, 0.062], ["Se", 0.1723, 0.9395, 0.9955], ["Se", 0.1705, 0.9359, 0.1301], ["W", 0.6705, 0.6039, 0.0616], ["Se", 0.3361, 0.2687, 0.9942], ["Se", 0.339, 0.2724, 0.1299], ["W", 0.8347, 0.9347, 0.0629], ["Se", 0.5032, 0.6032, 0.9935], ["Se", 0.5014, 0.601, 0.1287], ["W", 0.6705, 0.1029, 0.062], ["Se", 0.3365, 0.7706, 0.9936], ["Se", 0.3365, 0.7692, 0.1299], ["W", 0.8373, 0.4382, 0.0613], ["Se", 0.5043, 0.1039, 0.9946], ["Se", 0.5044, 0.1044, 0.1301], ["W", 0.0036, 0.7707, 0.0617], ["Se", 0.6703, 0.4374, 0.9936], ["Se", 0.6719, 0.4383, 0.1294], ["W", 0.0037, 0.2717, 0.0622], ["Se", 0.67, 0.936, 0.9941], ["Se", 0.6672, 0.934, 0.1299], ["O", 0.5019, 0.108, 0.7578], ["O", 0.7876, 0.1083, 0.2414], ["Hf", 0.9342, 0.7377, 0.5185], ["Al", 0.3021, 0.6019, 0.7043], ["O", 0.3104, 0.3805, 0.591], ["O", 0.3867, 0.5297, 0.7366], ["O", 0.236, 0.5006, 0.3682], ["O", 0.4428, 0.3238, 0.5151], ["O", 0.5171, 0.3766, 0.7831], ["Al", 0.6875, 0.4147, 0.2856], ["O", 0.0707, 0.8092, 0.8882], ["O", 0.0794, 0.6161, 0.3225], ["O", 0.3284, 0.4271, 0.2625], ["O", 0.5023, 0.601, 0.5189], ["Hf", 0.351, 0.2433, 0.276], ["O", 0.1648, 0.426, 0.6775], ["O", 0.3633, 0.8737, 0.5938], ["Al", 0.0106, 0.5545, 0.5706], ["O", 0.8601, 0.4907, 0.7326], ["O", 0.2574, 0.1482, 0.7941], ["O", 0.7579, 0.3089, 0.2772], ["O", 0.1776, 0.3242, 0.8035], ["O", 0.3365, 0.023, 0.6747], ["O", 0.9816, 0.1651, 0.3251], ["O", 0.7997, 0.6766, 0.6695], ["Al", 0.6991, 0.7597, 0.3004], ["O", 0.3694, 0.9833, 0.4737], ["O", 0.0609, 0.1541, 0.4284], ["O", 0.9054, 0.5438, 0.5142], ["Hf", 0.0184, 0.0435, 0.5013], ["O", 0.6568, 0.2154, 0.4309], ["Hf", 0.6699, 0.5726, 0.3949], ["Al", 0.1608, 0.6937, 0.7881], ["O", 0.8861, 0.3636, 0.3652], ["O", 0.8499, 0.5625, 0.2882], ["O", 0.7727, 0.7462, 0.5619], ["O", 0.8611, 0.905, 0.4506], ["O", 0.5468, 0.4074, 0.2514], ["O", 0.6605, 0.4108, 0.467], ["O", 0.2393, 0.4186, 0.4729], ["O", 0.0674, 0.8786, 0.4716], ["Hf", 0.3451, 0.3515, 0.7582], ["O", 0.0714, 0.893, 0.6665], ["Hf", 0.2208, 0.9705, 0.4217], ["O", 0.1244, 0.4976, 0.5506], ["Hf", 0.3291, 0.5524, 0.5627], ["Al", 0.5484, 0.2034, 0.3651], ["Hf", 0.7977, 0.1699, 0.8044], ["O", 0.6299, 0.9941, 0.8125], ["O", 0.2579, 0.2594, 0.345], ["O", 0.0422, 0.8382, 0.2635], ["Hf", 0.8763, 0.8535, 0.6348], ["O", 0.602, 0.3049, 0.6927], ["Hf", 0.4409, 0.9089, 0.7897], ["O", 0.7924, 0.0815, 0.4019], ["Hf", 0.9247, 0.9985, 0.3764], ["Hf", 0.2121, 0.9239, 0.6078], ["Al", 0.5089, 0.5407, 0.2606], ["Hf", 0.7595, 0.4906, 0.6644], ["O", 0.6713, 0.4559, 0.5914], ["O", 0.5975, 0.0744, 0.3458], ["O", 0.79, 0.2269, 0.7226], ["Hf", 0.0401, 0.1218, 0.8137], ["Hf", 0.6138, 0.505, 0.5272], ["O", 0.8297, 0.0292, 0.5239], ["Hf", 0.1589, 0.3618, 0.31], ["Hf", 0.1208, 0.2513, 0.639], ["O", 0.2325, 0.2128, 0.6956], ["O", 0.0362, 0.9487, 0.7865], ["O", 0.383, 0.0004, 0.86], ["Hf", 0.8117, 0.0872, 0.6813], ["Hf", 0.1889, 0.9668, 0.8473], ["O", 0.195, 0.1057, 0.2384], ["O", 0.9249, 0.4877, 0.632], ["O", 0.461, 0.4638, 0.4195], ["Hf", 0.8487, 0.4371, 0.4363], ["O", 0.4056, 0.1774, 0.4113], ["Al", 0.8908, 0.4639, 0.8004], ["O", 0.9171, 0.3166, 0.4808], ["O", 0.8256, 0.7706, 0.346], ["O", 0.9426, 0.2563, 0.6421], ["O", 0.9136, 0.148, 0.8585], ["O", 0.6052, 0.0487, 0.6576], ["Hf", 0.6867, 0.8108, 0.5003], ["O", 0.7192, 0.914, 0.3259], ["Al", 0.0926, 0.4372, 0.4812], ["O", 0.7314, 0.3181, 0.8168], ["Hf", 0.5832, 0.907, 0.3806], ["O", 0.0785, 0.9568, 0.3659], ["O", 0.3081, 0.1024, 0.5762], ["Hf", 0.7567, 0.1277, 0.4807], ["O", 0.0192, 0.3814, 0.2729], ["Al", 0.5152, 0.1239, 0.6859], ["O", 0.9806, 0.376, 0.7858], ["O", 0.6283, 0.7016, 0.2371], ["Hf", 0.9824, 0.4107, 0.7014], ["O", 0.5703, 0.8405, 0.561], ["O", 0.1226, 0.086, 0.8849], ["Hf", 0.998, 0.7453, 0.3358], ["Hf", 0.1881, 0.0155, 0.7273], ["O", 0.0838, 0.5493, 0.4352], ["O", 0.8971, 0.0933, 0.7553], ["Hf", 0.8093, 0.1855, 0.3247], ["O", 0.2293, 0.1344, 0.4822], ["Hf", 0.5201, 0.8496, 0.6425], ["O", 0.6372, 0.3898, 0.3565], ["O", 0.5956, 0.9294, 0.4626], ["O", 0.7392, 0.6566, 0.4734], ["O", 0.3695, 0.6449, 0.6327], ["O", 0.3463, 0.6906, 0.495], ["Al", 0.2865, 0.2325, 0.5508], ["Al", 0.9353, 0.4644, 0.2994], ["Al", 0.5976, 0.2869, 0.7695], ["O", 0.108, 0.1866, 0.5591], ["O", 0.5971, 0.7337, 0.4207], ["O", 0.0784, 0.7318, 0.5717], ["Hf", 0.442, 0.8877, 0.5206], ["O", 0.0133, 0.9156, 0.5666], ["O", 0.4272, 0.8014, 0.7164], ["O", 0.8719, 0.6033, 0.3998], ["O", 0.442, 0.1618, 0.3079], ["Hf", 0.3957, 0.6019, 0.4309], ["Al", 0.1893, 0.6479, 0.3784], ["O", 0.7104, 0.8819, 0.6571], ["O", 0.3848, 0.7509, 0.3833], ["O", 0.3121, 0.735, 0.8203], ["O", 0.1807, 0.8033, 0.3856], ["Hf", 0.5093, 0.1966, 0.4854], ["O", 0.5729, 0.5987, 0.3288], ["O", 0.9696, 0.0548, 0.6562], ["O", 0.1525, 0.6083, 0.7261], ["O", 0.0105, 0.6165, 0.8249], ["O", 0.5993, 0.1119, 0.5286], ["Hf", 0.2826, 0.2829, 0.4255], ["O", 0.2225, 0.88, 0.7757], ["H", 0.0094, 0.7859, 0.2307], ["H", 0.7922, 0.179, 0.2176], ["H", 0.8505, 0.0826, 0.2272], ["H", 0.139, 0.0075, 0.2449], ["H", 0.1287, 0.3756, 0.8015], ["H", 0.0271, 0.7184, 0.8699], ["H", 0.4526, 0.0629, 0.8841], ["H", 0.0658, 0.0612, 0.9168]]}, "definitions": "The barrier for holes is the channel's valence edge less the insulator's, and that for electrons is the insulator's conduction edge less the channel's. By our own rule, the glass's valence edge passes over one filled level for every 20 anions, which in oxides usually puts it 0.2 to 0.7 eV under the highest, and with nitrogen can put it further. Its conduction edge passes over up to as many empty levels that are spread over fewer than ten atoms.", "run_times": ["r²SCAN and HSE06 on the channel in our DFT code, 2 runs (3 to 12 atoms): 24 to 45 s each on 16 vCPUs (AMD EPYC, Intel Xeon).", "melt, quench and vibrations of the glass with PET-MAD, 6 runs (114 atoms): 2,317 to 2,909 s each on 4 vCPUs (AMD EPYC).", "r²SCAN relaxation of the glass in our DFT code, 6 runs (114 atoms): 196 to 564 s each on 16 vCPUs (AMD EPYC, Intel Xeon).", "levels of the glass in our DFT code, once with HSE06 and twice with dielectric-dependent PBE0, 6 runs (114 atoms): 466 to 752 s each on 16 vCPUs (AMD EPYC).", "melt and quench of the film with PET-MAD, 16 runs (143 atoms): 2,256 to 2,747 s each on 4 vCPUs (AMD EPYC).", "relaxation of the sheet on the film with PET-MAD and D3, 16 runs (179 atoms): 626 to 831 s each on 4 vCPUs (AMD EPYC).", "r²SCAN+rVV10 relaxation of the stack in our DFT code, 16 runs (179 atoms): 113 to 204 s each on 16 vCPUs (AMD EPYC, Intel Xeon)."]}